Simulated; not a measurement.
{"film": "amorphous In–W oxide (In:W = 14:1)", "defect": "one H in an oxygen vacancy", "series": "Single H atoms in oxygen vacancies in amorphous In–W oxide (In:W = 14:1), from site to site", "method": "Plane-wave PAW DFT in our DFT code, at the one k-point (¼, ¼, ¼) and at the film's own fixed lattice. r²SCAN found the structures, with the middle of a smooth cutoff at 330 eV in the searches and then at 540 eV. HSE06, DD-PBE0 and HISS are single points at those structures, at 510 eV. DD-PBE0 has 1/ε∞ = 0.24 of exact exchange, by the film's calculated ε∞, and HISS is a double range-separated hybrid. An even number of electrons was relaxed without spin, and then tested for a lower magnetic state in r²SCAN, but in the hybrids' single points only at saddles with a narrow gap, and where W has about a fifth or more of r²SCAN's highest filled level. \"HSE06, relaxed\" is no single point, but has each structure converged again in HSE06. At each charge DFT relaxed starting structures about the site, and for a full shell that stayed there a learned potential proposed more. The lowest form at the site was taken, which needn't be the lowest in the cell. Where hops were searched, it then settled, step by step, into any lower minimum that it reaches with its electrons kept, either over less than 0.2 eV or, if that minimum is no hop away, by a way no higher than its lowest hop. Values are for the settled form unless they say otherwise. No search was made for single electrons on one or two W ions, which r²SCAN may not hold. Only forms with the H on metal were searched, and a hydroxyl beside trapped electrons may lie lower, as one did by 1.1 eV in r²SCAN in a cell of amorphous SnO₂. Further electrons count as the defect's if a metal within 4.2 Å of the H has a good share of them, so their trap may be a new bond beside it. Some starts at −1 moved metals, an O or the H by 1 to 3 Å to make room for one, and how fast such a form arises is unknown. The learned potential followed up only the first round of those starts, and only where that gave a new or lower form. A formation energy has the Fermi level at the conduction edge, counts O from ½O₂ and H from ½H₂ at rest, and has Kumagai and Oba's correction for a charge's images. A level (q/q′) is the Fermi level at which those charges tie. Levels are counted from the same method's conduction edge in the perfect cell, with its atoms at rest, so a negative one is in the gap and a positive one in the band. That edge is at Γ, from a 2×2×2 mesh. Electrons that spread over more than a quarter of the atoms are the band's, and give no value. Atoms' shares and charges, lengths and harmonic wavenumbers are r²SCAN's. A free energy adds the ideal gas and three modes for each atom that comes or goes, and no other change in the film's vibrations or edges. To see whether the glass itself had relaxed, each full shell's form was undone, with any missing O put back in the best of up to 25 holes. A form one hop away wasn't, and may include such a gain. It's the end of one of the lowest few hops, and others may end lower. A metal counts as bonded to O and to H within 2.65 and 2.45 Å for In and 2.55 and 2.25 Å for W. A bond to O is broken or made if it passes that by 0.15 Å on both sides. Coordinates are in Å from the O, the vacant site, the H or the middle of two H.", "film's_making": "The film is modelled by 6 cubic and periodic cells of 156 atoms, with no surface and no hydrogen of their own. They're fully oxidised (In at +3, W at +6), so no cation dopes them, and they have no carriers. A learned potential cooled each from a melt, at 30 K/ps from 1,900 to 700 K, at no pressure. Its cations began mixed at random, and cells so small can't show whether they would separate. 1 more of this film's cells was dropped for beginning to crystallise. r²SCAN relaxed the cells to zero pressure, though a cube keeps a shear stress, mostly of 1 to 2 GPa, and aged them: it put a vacancy (neutral, and +2) or a proton at each O, or a hydride beside each metal atom, relaxed, undid that and relaxed again, and kept forms that were over 0.04 eV lower with no O–O or metal–metal bond. A wider search can still find lower ones. A sputtered or ALD film isn't made so, and its structure may differ.", "known_errors": "A random sample of defects was repeated, across some tens of amorphous oxides of In or Sn with various other cations. At the same structures, 34 r²SCAN levels differed in VASP by 0.03 eV, and 70 formation energies by 0.05 (root mean squares; 2 and 4% of the gap). From each method's conduction edge, 136 levels lay on average 0.53 eV higher in r²SCAN than in the RPA with G₀W₀'s edge, and 0.38 higher in HSE06 (20 and 14% of G₀W₀'s gap). DD-PBE0's and HISS's differed from the RPA's by 2 and 4% of it (root mean squares), though their gaps are 19 and 23% wider. None of those was a one-electron level, or that of a hydroxyl's own search. The following tests are of the same methods in amorphous In–Ga–Zn oxides, and not in this film. At 34 sites r²SCAN's search was repeated with twice the effort and another seed. Of their 60 forms, 49 kept their energy within 0.05 eV. Seven came out lower, by up to 0.4 eV (about 30% of r²SCAN's gap), and four higher, by up to 0.75. Forms in five compositions were relaxed again in cells eight times as large, in r²SCAN at the lower cutoff and with no new search. Some bare vacancies then gave their electrons to the band, and fell by 0.4 to 1.5 eV (30% of r²SCAN's gap or more), so the small cell can hold forms that a film wouldn't. They were all three neutral ones whose filled level lay within 0.3 eV of the conduction edge, three of 13 from there to 0.7, and seven of nine at +1 within 0.6, but none of 13 deeper forms. With electrons kept at the defect, 39 levels moved by 0.05 eV (root mean square; 4% of that gap), and 81 formation energies by 0.06, but 20 others, in which more than five atoms move over 0.5 Å, by 0.18 (15%). Those tests were made before starts that rearrange the film were added at −1. With about twice the starts, that form's energy then stayed within 0.05 eV at 11 of 16 sites, fell at two, by up to 0.7 eV (about half of r²SCAN's gap), and rose at three, by up to 0.5. In cells eight times as large, 20 forms with two electrons trapped beside one H were relaxed again too. Five of the nine whose filled level lay over r²SCAN's conduction edge or within 0.3 eV of it gave them to the band, but none of 11 deeper ones. With their electrons kept, their levels moved by 0.05 eV (root mean square; 3% of r²SCAN's gap).", "lab_check": "Nothing that this method gives for defects in this film has been checked against measurements. Against six measured amorphous oxides with Sn or Mg, HSE06's gaps were on average 31% too narrow, and HISS's and DD-PBE0's 12 and 15% off (root mean squares). What follows is of the same method in oxides of In, Ga and Zn alone. We found no measured thermodynamic level or formation energy of this defect in an amorphous film, so those and their trends with composition are unchecked. In crystalline ZnO, r²SCAN makes H on an O site a shallow donor, as is observed. Five of hydrogen's harmonic wavenumbers in crystalline ZnO and In₂O₃ were 5.3% from measured ones in r²SCAN (root mean square, with the stretches' anharmonicity taken out), which just misses our bar of 5%. This defect's two were 8% low and 5% high. HSE06's gap of amorphous InGaZnO₄ is 21% under measured ones, and DD-PBE0's and HISS's are 8 to 9% over.", "cell": {"atoms": "In56 W4 O96", "side_Å": 12.72, "film's_density_g/cm³": 7.04}, "site": "cell 6, site 119 (In2W), an O that was chosen at random, apart from its cell's others", "that_O_in_the_perfect_film": {"its_metals_(and_how_many_O_each_has)": "W at 1.89 Å (6 O), In at 2.31 Å (6 O), In at 2.32 Å (6 O)", "Bader_charge_e": -1.2, "electron's_potential_energy_over_the_mean_at_O_eV": -0.44, "atoms_within_3.5_Å_xyz": "O 0.00 0.00 0.00; W -0.41 -0.21 -1.83; In -2.03 0.40 1.03; In 2.02 -0.38 1.07; O -2.35 -0.04 -1.08; O 0.02 -1.95 -1.90; O 0.91 0.66 2.59; O -1.21 2.39 0.99; O -0.80 1.96 -1.92; O 1.14 0.39 -2.67; In 0.94 2.56 1.19; O 1.17 -2.46 1.64; O 3.20 -0.39 -0.66; O 2.78 1.75 0.73"}, "cell's_gap_eV": {"r²SCAN": 1.16, "HSE06": 2.12, "DD-PBE0": 2.72, "HISS": 3.06, "HSE06, relaxed": 2.18}, "calculated_static_permittivity_in_the_correction": 18.3, "charges": [{"charge": "+1", "starting_structures": "28", "hydrogen_is": "H on metal", "hydrogen": [{"nearest_O_Å": 2.411, "its_metals": "W at 1.78 Å (5 O)", "Bader_charge_e": -0.42}], "from_the_chosen_site_Å": 1.06, "film's_change": {"furthest_move": "O by 0.98 Å", "move_over_0.5_Å": "3 O", "bonds_broken": "4 In–O", "bonds_made": "1 In–O"}, "atoms_within_3.5_Å_xyz": "H 0.00 0.00 0.00; W -0.94 -0.87 -1.23; O -1.54 1.31 -1.31; O -2.23 -0.94 0.06; O 0.50 -0.23 -2.38; In 0.42 1.96 1.57; O -0.19 -0.25 2.57; In 1.60 -1.05 1.77; O -0.18 -2.48 -1.04; O 2.62 -0.83 -0.06; O 1.34 2.39 -0.76; O -1.78 1.83 1.61; O 2.37 1.10 1.62; In -2.43 -0.18 1.99; In 0.19 1.97 -2.49; O -2.21 -0.79 -2.59", "H's_wavenumbers_cm⁻¹": [1696, 881, 760], "formation_energy_eV": {"r²SCAN": 3.02, "HSE06": 2.92, "DD-PBE0": 3.2, "HISS": 3.51, "HSE06, relaxed": 3.01}, "of_which_the_images'_correction_in_r²SCAN_eV": 0.08, "to_add_for_a_free_energy_eV": {"note": "Those two gases can't be in equilibrium together. In H₂, water sets a far lower potential for O, which wasn't calculated."}}, {"charge": "0", "starting_structures": "2, of which 1 gave electrons to the conduction band", "hydrogen_is": "H on metal", "hydrogen": [{"nearest_O_Å": 2.283, "its_metals": "W at 1.88 Å (5 O), In at 2.10 Å (3 O)"}], "trapped_electrons": {"of_the_highest_filled_level": "In with 3 O has 19% (and gains 0.51 e), W with 5 O has 12% (and gains 0.19 e), In with 5 O has 7% (and gains 0.17 e)", "closest_of_those_metals": "In–In at 2.99 Å, against 4.12 in the perfect film"}, "from_the_chosen_site_Å": 0.18, "film's_change": {"furthest_move": "In by 2.07 Å", "move_over_0.5_Å": "3 In and 7 O", "bonds_broken": "5 In–O", "bonds_made": "6 In–O"}, "trapped_electrons'_Kohn–Sham_level_eV": {"r²SCAN": -0.06, "HSE06": -0.54, "DD-PBE0": -1.13, "HISS": -1.13, "HSE06, relaxed": -0.72}, "formation_energy_eV": {"r²SCAN": 6.32, "HSE06": 6.04, "DD-PBE0": 6.07, "HISS": 6.4, "HSE06, relaxed": 6.07}}, {"charge": "−1", "starting_structures": "66, of which 47 gave electrons to the conduction band, 1 trapped their charge elsewhere in the film and 2 went to another place or bonding", "hydrogen_is": "H on metal", "hydrogen": [{"nearest_O_Å": 2.291, "its_metals": "W at 1.76 Å (5 O), In at 2.30 Å (2 O)", "Bader_charge_e": -0.4}], "trapped_electrons": {"of_the_highest_filled_level": "In with 2 O has 25% (and gains 0.90 e), In with 5 O has 8% (and gains 0.26 e)", "closest_of_those_metals": "In–In at 2.77 Å, against 4.12 in the perfect film"}, "from_the_chosen_site_Å": 0.34, "film's_change": {"furthest_move": "In by 2.12 Å", "move_over_0.5_Å": "3 In and 6 O", "bonds_broken": "5 In–O", "bonds_made": "3 In–O"}, "atoms_within_3.5_Å_xyz": "H 0.00 0.00 0.00; W -0.35 -0.16 -1.72; O -2.16 0.20 -0.72; In -0.11 -1.22 1.94; O 0.09 -1.88 -1.36; O -0.23 1.80 -1.48; O -1.22 2.12 1.31; In -2.39 0.24 1.40; In 0.94 2.17 1.53; O 2.98 -0.17 -0.70; O 0.76 0.41 3.00; O 1.03 0.11 -2.99; O -1.68 -0.31 -3.03", "H's_wavenumbers_cm⁻¹": [1702, 930, 804], "trapped_electrons'_Kohn–Sham_level_eV": {"r²SCAN": -0.33, "HSE06": -0.88, "DD-PBE0": -1.48, "HISS": -1.45, "HSE06, relaxed": -0.98}, "formation_energy_eV": {"r²SCAN": 6.39, "HSE06": 5.79, "DD-PBE0": 5.54, "HISS": 5.66, "HSE06, relaxed": 5.76}, "of_which_the_images'_correction_in_r²SCAN_eV": 0.06, "to_add_for_a_free_energy_eV": {"note": "Those two gases can't be in equilibrium together. In H₂, water sets a far lower potential for O, which wasn't calculated."}}], "level_(+1/−1)_from_the_conduction_edge_eV": {"r²SCAN": 1.68, "HSE06": 1.44, "DD-PBE0": 1.17, "HISS": 1.07, "HSE06, relaxed": 1.37}, "stable_charge_at_the_conduction_edge,_before_any_hop": {"r²SCAN": "+1", "HSE06": "+1", "DD-PBE0": "+1", "HISS": "+1", "HSE06, relaxed": "+1"}, "those_methods_agree_on_it": true, "formation_energy_of_this_site's_vacancy_with_no_H,_before_any_settling_elsewhere,_by_charge_eV": {"+2": {"r²SCAN": 2.62, "HSE06": 2.6, "DD-PBE0": 3.17, "HISS": 3.67, "HSE06, relaxed": 2.76}}, "energy_of_filling_it_from_H₂,_for_each_H,_with_electrons_at_the_conduction_edge_eV": {"from charge +2 to +1": {"DD-PBE0": 0.03}}, "notes": ["At charge 0, in r²SCAN and HSE06, the highest filled level lies over the conduction edge or within 0.6 eV of it, so in a larger cell the band may take its electrons.", "At charge −1, a start whose charge was trapped further off, and so doesn't count as this defect's, lay 1.7 eV lower in the search.", "At charge −1, a start in which the vacancy or its H went to another place or bonding lay 1.8 eV lower in the search.", "At charge −1, the film doesn't go back once the defect is undone, but in r²SCAN stays 1.34 eV over where it began.", "HSE06's relaxation of the perfect film moved an atom by 0.7 Å, so its formation energies may include a change of the film's own."], "note_on_the_runs": "A run of rough relaxations has up to four, with the time of all and the steps of the longest.", "run_times": ["rough r²SCAN relaxations of a search, in our DFT code, 43 runs (156 atoms): 62 to 1,491 s each on 4 vCPUs (AMD EPYC, Intel Xeon).", "relaxations with a learned potential, and not DFT, 2 runs (156 atoms): 5 to 9 s each on one shared H100.", "r²SCAN relaxation and single point, in our DFT code, 5 runs (156 atoms): 319 to 1,376 s each on 8 vCPUs (Intel Xeon).", "single points in HSE06, DD-PBE0, HISS, with the search for lower states, in our DFT code, 4 runs (156 atoms): 44 to 128 s each on one H100.", "HSE06 relaxation and single point, in our DFT code, 4 runs (156 atoms): 24 to 63 s each on one H100.", "r²SCAN force constants by finite differences, in our DFT code, 3 runs (156 atoms): 277 to 607 s each on 8 vCPUs (Intel Xeon).", "the molecule O₂ in each method, in our DFT code (2 atoms): 331 s on 8 vCPUs (AMD EPYC 9755).", "the molecule H₂ in each method, in our DFT code (2 atoms): 312 s on 8 vCPUs (Intel Xeon).", "single points in r²SCAN, HSE06, DD-PBE0, HISS, with the search for lower states, in our DFT code (156 atoms): 118 s on one H100.", "single points in HSE06, with the search for lower states, in our DFT code (156 atoms): 45 s on one H100."]}